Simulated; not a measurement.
{"formula": "KMnCrF6", "space_group": "P-31c", "property": "effective masses", "method": {"name": "r²SCAN+U without spin–orbit coupling or phonons, as the bare bands' conductivity masses, averaged over each edge's carriers at 300 K", "program": "The DFT code and BoltzTraP2 26.3.1"}, "notes": ["A carrier's mass is the harmonic mean over directions.", "The distance to the next band is the least at one k-point, among the states within 0.1 eV of the edge.", "A density-of-states mass is that of one band with both spins which would hold as many carriers.", "The moments are held in their order, which a real crystal may have lost at 300 K. Another order, even of nearly the same energy, can halve or double a heavy mass.", "Values are capped at 50 mₑ. A heavier mass is only rough, and the interpolation's noise can make it far too light.", "These masses can depend strongly on the U, and with the same U two codes differed by a quarter in one of our tests. Real carriers in such a crystal may hop as small polarons, which are left out.", "Coordinates of k are in the reciprocal axes of the conventional cell.", "The remaining notes are on the crystal's structure and ground state.", "In our tests on five chlorides and bromides, the gap in r²SCAN with a U was up to 1.5 eV too narrow. We have tested no fluoride, whose gap may be several eV too narrow.", "r²SCAN+U can choose the wrong magnetic order, or give one to a crystal that really has none."], "caution": "Some of these results are doubtful; see the notes after them.", "values": {"electron_mass_mₑ": 26, "electron_masses_by_direction_mₑ": {"in the ab plane": 19, "along c": "over 50"}, "electron_density_of_states_mass_mₑ": 20, "effective_density_of_conduction_states_at_300_K_per_cm3": 2.3e+21, "conduction_bottom_at": "near k = (0.65, −0.33, 0.1)", "distance_to_the_next_conduction_band_of_its_spin_eV": 0.0, "distance_to_the_conduction_bottom_of_the_other_spin_eV": 0.86, "hole_mass_mₑ": "over 50", "hole_masses_by_direction_mₑ": {"in the ab plane": "over 50", "along c": "over 50"}, "hole_density_of_states_mass_mₑ": 32, "effective_density_of_valence_states_at_300_K_per_cm3": 4.4e+21, "valence_top_at": "near k = (0.65, −0.33, 0.1)", "distance_to_the_next_valence_band_of_its_spin_eV": 0.0, "distance_to_the_valence_top_of_the_other_spin_eV": 2.96}, "structure": {"cell": {"a": 5.43, "c": 11.156}, "sites": [["K", "2b", 0, 0, 0], ["Mn", "2c", "1/3", "2/3", 0.25], ["Cr", "2d", "2/3", "1/3", 0.25], ["F", "12i", 0.0284, 0.3861, 0.6541]], "relaxed_in": "r²SCAN+U (U = 1.7 eV on Mn and 1 eV on Cr)", "starting_structure": "a calculated one from the Alexandria database"}, "ground_state": {"method": "r²SCAN+U", "program": "dft", "energy_above_hull_meV_per_atom": 10, "magnetic_order": "ferromagnetic", "kind_of_order_is_decided_in_this_method": false}, "notes_on_the_results": {"notes": ["Electrons, whose edge lies at a point near k = (0.65, −0.33, 0.1): 18.9 mₑ in the ab plane and 110 along c, with a harmonic mean of 26.1. Their density-of-states mass, that of one band with both spins which would hold as many carriers as all their valleys do, is 20.2 mₑ. Two bands of one spin meet at the edge, to within 5 meV. The other spin's edge lies about 0.86 eV higher.", "Holes, whose edge lies at a point near k = (0.65, −0.33, 0.1): 140 mₑ in the ab plane and 360 along c, with a harmonic mean of 170. Their density-of-states mass, that of one band with both spins which would hold as many carriers as all their valleys do, is 31.5 mₑ. At the edge's own wavevector, the next band of its spin lies 0.04 eV lower. Among the states within 0.1 eV of the edge, that vertical distance falls to zero. The other spin's edge lies about 2.96 eV lower.", "The remaining notes are on the crystal's structure and ground state.", "The crystal lies 10 meV per atom above another structure of this formula, one from our own calculations in space group F-43m.", "The magnetic order is undecided, since the lowest states are too close to rank with confidence."], "on_the_method": {"known_error": "We have no test on magnets or on bands as narrow as its electrons' and holes', whose masses depend strongly on the functional and the U, and whose real carriers often hop as small polarons."}}, "run_times": {"this_property": ["r²SCAN+U single point with band energies, 5 runs (18 atoms, 196 k-points, spin-polarised): from 12 s (bands at 2 k-points) to 45 s (bands at 320 k-points) on 16 vCPUs, summing to 2.2 min.", "BoltzTraP2, band interpolation and Boltzmann transport (18 atoms, 8 bands, 35 irreducible k-points): 4 s on 4 vCPUs (Intel Xeon).", "Together these used 35 vCPU-minutes."]}}